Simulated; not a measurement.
{"formula": "Cs4PbO3", "space_group": "P2_1", "property": "band gap under pressure", "method": {"name": "r²SCAN+rVV10, from cells of slightly less and more volume with the shape and atoms relaxed, at 0 K", "program": "dft", "known_error": "In our tests of r²SCAN on nine mostly stiff crystals without moments, the gap's dE/d ln V was on average 1.0 eV from the measured one and its dE/dP 7 meV per GPa, though a soft crystal's error per GPa can be many times that."}, "notes": ["The slopes leave out spin–orbit coupling, which can change them.", "The remaining notes are on the crystal's structure and ground state.", "A real form can lie above another if it is made at high pressure or temperature. DFT can also misrank two forms, as r²SCAN puts rutile above anatase, and hcp Co above bcc.", "The gap in r²SCAN+rVV10 is typically 20 to 30% too narrow, by our tests."], "caution": "Some of these results are doubtful; see the notes after them.", "structure": {"cell": {"a": 11.53, "b": 7.187, "c": 11.812, "beta": 111.19}, "sites": [["Cs", "2a", 0.0377, -0.0214, 0.4272], ["Cs", "2a", 0.0085, 0.2105, 0.9087], ["Cs", "2a", 0.1613, 0.5, 0.396], ["Cs", "2a", 0.1887, 0.822, 0.8232], ["Cs", "2a", 0.3292, 0.5731, 0.1504], ["Cs", "2a", 0.364, 0.8721, 0.6179], ["Cs", "2a", 0.4543, 0.0783, 0.0822], ["Cs", "2a", 0.4725, 0.3713, 0.5994], ["Pb", "2a", 0.2124, 0.0764, 0.226], ["Pb", "2a", 0.2532, 0.3162, 0.7843], ["O", "2a", 0.1025, 0.1334, 0.67], ["O", "2a", 0.2081, 0.9503, 0.0564], ["O", "2a", 0.2501, 0.5318, 0.6543], ["O", "2a", 0.2483, 0.8206, 0.3301], ["O", "2a", 0.3932, 0.2072, 0.2946], ["O", "2a", 0.4212, 0.1654, 0.8018]], "relaxed_in": "r²SCAN+rVV10", "starting_structure": "a measured one from the Crystallography Open Database"}, "values": {"gap_slope_with_pressure_meV_per_GPa": 116, "gap_slope_with_log_volume_eV": -2.49, "least_direct_gap_slope_with_log_volume_eV": -1.54, "hydrostatic_bulk_modulus_GPa": 21.6}, "ground_state": {"method": "r²SCAN+rVV10", "program": "dft", "energy_above_hull_meV_per_atom": 26, "band_gap_eV": 2.27, "band_gap_with_spin_orbit_eV": 2.29, "magnetic_order": "none"}, "notes_on_the_results": {"notes": ["With 2% less and more volume (steps of 0.02 in ln V), and the shape and atoms relaxed, the pressure changes by +0.46 and −0.40 GPa, which is a bulk modulus of 21.6 GPa. Each 1% of volume changes a by 0.27%, b by 0.37% and c by 0.32%, and the angles too.", "The r²SCAN+rVV10 gap changes by +52 meV when squeezed and by −48 meV when stretched, so dE/d ln V is −2.49 eV and dE/dP is 115.7 meV per GPa.", "The least direct gap changes by +29 meV when squeezed and by −32 meV when stretched, so its dE/d ln V is −1.54 eV and its dE/dP is 71.3 meV per GPa.", "Its elastic constants didn't settle whether the structure is mechanically stable, and these results are for it with its symmetry kept.", "The remaining notes are on the crystal's structure and ground state.", "The crystal's relaxation moved far from the starting structure.", "The crystal lies 26 meV per atom above another structure of this formula, one built by analogy with a form of Cs₄SnO₃, in space group P-1."]}, "run_times": {"this_property": ["r²SCAN+rVV10 relaxation in a fixed cell, 9 runs (32 atoms, 48 k-points): from 48 s (3 steps) to 92 s (6 steps) on 16 vCPUs (AMD EPYC), summing to 10 min.", "r²SCAN+rVV10 single point with band energies, 3 runs (32 atoms, 12 k-points, bands at 34 k-points): 28 to 37 s each on 16 vCPUs (AMD EPYC), summing to 98 s.", "Together these used 3.1 vCPU-hours."]}}